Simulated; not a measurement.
{"formula": "Sb2Te", "space_group": "Cmcm", "property": "plasma frequency and Fermi velocity", "method": {"name": "r²SCAN+rVV10", "program": "The DFT code and BoltzTraP2 26.3.1", "known_error": "In our tests on 28 metals, its plasma frequencies missed the measured ones by 13% in the median and were mostly too high, most of all in the magnets Fe and FeSn, at 1.7 and 2.6 times the measured."}, "notes": ["BoltzTraP2 interpolated the bands from 3702 irreducible k-points. The sums over the Fermi surface are at 300 K, without spin–orbit coupling. The plasma frequency is Drude's, unscreened. All electrons are taken to have one mean free path λ, which isn't calculated. Correlations that make electrons heavier are left out."], "caution": "The crystal's structure or ground state is in some doubt; see the notes after the results.", "structure": {"cell": {"a": 4.396, "b": 13.398, "c": 6.166}, "sites": [["Sb", "4c", 0, 0.0095, 0.25], ["Sb", "4c", 0, 0.6616, 0.25], ["Te", "4c", 0, 0.3356, 0.25]], "relaxed_in": "r²SCAN+rVV10", "starting_structure": "a calculated one from the Alexandria database"}, "values": {"plasma_frequency_eV": 7.64, "rms_fermi_velocity_1e5_m_per_s": 11.7, "resistivity_times_mean_free_path_1e-16_ohm_m2": 10.3, "lowest_plasma_frequency_eV": 6.59, "highest_plasma_frequency_eV": 8.54, "resistivity_times_mean_free_path_along_best_axis_1e-16_ohm_m2": 8.4, "resistivity_times_mean_free_path_along_worst_axis_1e-16_ohm_m2": 13.6}, "ground_state": {"method": "r²SCAN+rVV10", "program": "dft", "energy_above_hull_meV_per_atom": 84, "magnetic_order": "none"}, "notes_on_the_results": {"notes": ["The plasma frequency is 8.54 eV along b, 7.66 along a and 6.59 along c, with a root mean square of 7.64.", "The resistivity times λ is 8.40 × 10⁻¹⁶ Ω m² along b, 10.0 along a and 13.6 along c, with a harmonic mean of 10.3.", "The remaining notes are on the crystal's structure and ground state.", "Another structure of this formula, one from the Materials Project in space group P-3m1, whose strongest bonds, judged by their lengths, form layers, lies 80 meV per atom below the crystal."]}, "run_times": {"this_property": ["r²SCAN+rVV10 single point with band energies (6 atoms, 270 k-points, bands at 88 k-points): 13 s on 4 vCPUs (AMD EPYC).", "r²SCAN+rVV10 single point with band energies, 9 runs (6 atoms, 270 k-points): from 6 s (bands at 320 k-points) to 29 s (bands at 1,851 k-points) on 16 vCPUs (AMD EPYC), summing to 2.1 min.", "BoltzTraP2, band interpolation and Boltzmann transport, 4 runs (6 atoms, 8 bands): from 10 s (88 irreducible k-points) to 23 s (1,296 irreducible k-points) on 4 vCPUs, summing to 63 s.", "BoltzTraP2, band interpolation and Boltzmann transport (6 atoms, 8 bands, 3,702 irreducible k-points): 78 s on 32 vCPUs (AMD EPYC).", "Together these used 80 vCPU-minutes."]}}